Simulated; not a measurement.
{"material": "Hg₀.₅Zn₀.₅S/In₀.₃₇₅Al₀.₆₂₅P on GaAs(110)", "family": "junctions between semiconductors of different families", "design": {"substrate": "GaAs", "face": "110", "first": "Hg0.5Zn0.5S", "second": "In0.375Al0.625P"}, "junction": "Hg₀.₅Zn₀.₅S/In₀.₃₇₅Al₀.₆₂₅P on GaAs(110)", "substrate": "GaAs", "face": "110", "method": "VASP. Each layer is strained to the substrate's lattice and relaxed in r²SCAN+rVV10. Its band edges are HSE06's, plus the shift that spin–orbit coupling gives the valence edge in r²SCAN. A superlattice of the two, relaxed in r²SCAN, lines them up. An alloy's conduction edge is the centre of its lowest unfolded valley. Its valence edge comes from the centre of its cell's three top levels, split again by the standard three-band formula, with its parents' calculated splitting under this strain and the cell's own strength of spin–orbit coupling.", "check_against_measurements": {"summary": "Against 14 measured junctions between families, the barrier for holes missed by 0.38 eV on average and by up to 0.75. Ten have germanium or its tin alloy as one side, six of them from one laboratory, and all ten steps came out too large in size. Only two join a III–V to a II–VI, and both came out about 0.2 eV too small. The other two, with silicon and copper chloride, came out 0.6 eV too small, and silicon-rich layers were left out of these rules after that was seen. Ten were measured on (001), where the offset depends on the interface's make-up, and all were calculated on (110). Barriers for electrons missed by 0.34 on average, their changes were no better than predicting none, and the gaps weren't scored.", "properties": {"barrier for holes": {"bar": "missed, with values 0.38 eV off on average against a bar of 0.34, though its error in a change is 0.17 where predicting no change has 0.49", "least_change_taken_as_resolved": "0.65 eV"}}, "failed": {"barrier for electrons": "an error in a change of 0.34 eV, against a bar of 0.17 and 0.33 for predicting no change"}}, "limits": "The atoms are at rest and the interfaces abrupt. Each layer is taken as coherent and uniform, whether or not it could be grown so. This method's gaps are mostly too small, by up to about 0.3 eV in cubic III–V compounds, 0.5 in cubic II–VI ones and 0.9 in ZnO, so it can close a narrow gap that is really open. Real interfaces between families mix and dope each other, which is left out. Against the centre of the top levels in cells of 256 atoms, in r²SCAN without spin–orbit coupling, an alloy's valence edge was mostly within 0.04 eV, but up to 0.12 too low in alloys of very unlike anions, whose highest, partly localised level lay up to 0.18 above it. The small cell also mixes the valleys, so the conduction edge can lie 0.3 eV above the cell's lowest level, and is then uncertain by about 0.1.", "definition": "A barrier is the step in energy that a carrier meets in passing from the first layer into the second, as the mean of the superlattice's two interfaces. For electrons it is the second layer's conduction edge less the first's, and for holes the first layer's valence edge less the second's.", "barriers_eV": {"HSE06": {"electrons": 0.934, "holes": -0.321}, "HSE06 with spin–orbit coupling": {"electrons": 0.934, "holes": -0.315}}, "alignment_as_calculated": "of type II, with electrons in the first layer and holes in the second, whose edges lie 1.26 eV apart, though its smaller barrier is near enough to zero for the method's error to change the type", "first_layer": {"material": "Hg0.5Zn0.5S", "cell": "one special quasirandom structure of 32 atoms", "unstrained_a_by_Vegards_law_A": 5.64, "mean_strain_in_plane_percent": 0.2, "strain_along_growth_axis_percent": -0.59, "mean_tensile_stress_in_plane_GPa": 0.4, "mean_bond_lengths_A": {"Hg–S": 2.55, "Zn–S": 2.343}, "band_gap_eV": {"HSE06": 1.592, "HSE06 with spin–orbit coupling": 1.574}, "HSE06_valleys_above_conduction_edge_eV": {"Γ": [0.0], "L": [1.58, 1.61, 1.65, 1.64], "X": [2.54, 2.54, 2.47], "Δ": [2.6, 2.6, 2.47]}, "splitting_of_top_two_valence_bands_from_its_parents_under_this_strain_eV": 0.01, "small_cells_own_highest_level_above_the_valence_edge_eV": 0.052, "structure_before_relaxing": {"cell_A": [[7.992, 0.0, 0.0], [0.0, 11.302, 0.0], [0.0, 0.0, 7.967]], "symbols": ["Hg", "S", "Hg", "S", "Zn", "S", "Hg", "S", "Hg", "S", "Hg", "S", "Hg", "S", "Zn", "S", "Zn", "S", "Hg", "S", "Zn", "S", "Zn", "S", "Hg", "S", "Zn", "S", "Zn", "S", "Zn", "S"], "positions_A": [[0.0, 0.0, 0.996], [0.0, 1.413, 2.988], [1.998, 2.826, 2.988], [1.998, 4.238, 0.996], [0.0, 0.0, 4.979], [0.0, 1.413, 6.971], [1.998, 2.826, 6.971], [1.998, 4.238, 4.979], [0.0, 5.651, 0.996], [0.0, 7.064, 2.988], [1.998, 8.476, 2.988], [1.998, 9.889, 0.996], [0.0, 5.651, 4.979], [0.0, 7.064, 6.971], [1.998, 8.476, 6.971], [1.998, 9.889, 4.979], [3.996, 0.0, 0.996], [3.996, 1.413, 2.988], [5.994, 2.826, 2.988], [5.994, 4.238, 0.996], [3.996, 0.0, 4.979], [3.996, 1.413, 6.971], [5.994, 2.826, 6.971], [5.994, 4.238, 4.979], [3.996, 5.651, 0.996], [3.996, 7.064, 2.988], [5.994, 8.476, 2.988], [5.994, 9.889, 0.996], [3.996, 5.651, 4.979], [3.996, 7.064, 6.971], [5.994, 8.476, 6.971], [5.994, 9.889, 4.979]]}, "structure_after_relaxing": {"cell_A": [[7.992, 0.0, 0.0], [0.0, 11.302, 0.0], [0.0, 0.0, 7.929]], "symbols": ["Hg", "S", "Hg", "S", "Zn", "S", "Hg", "S", "Hg", "S", "Hg", "S", "Hg", "S", "Zn", "S", "Zn", "S", "Hg", "S", "Zn", "S", "Zn", "S", "Hg", "S", "Zn", "S", "Zn", "S", "Zn", "S"], "positions_A": [[-0.066, -0.092, 0.938], [0.0, 1.258, 3.098], [2.069, 2.736, 3.033], [1.998, 4.246, 0.994], [-0.043, -0.074, 4.989], [-0.133, 1.406, 6.791], [2.065, 2.69, 6.907], [2.131, 4.392, 4.973], [-0.061, 5.724, 0.926], [-0.124, 7.232, 2.975], [2.057, 8.549, 3.03], [2.126, 9.893, 0.857], [-0.059, 5.67, 4.998], [0.001, 7.379, 6.92], [2.03, 8.554, 6.89], [1.997, 10.046, 5.099], [4.034, -0.089, 0.948], [4.012, 1.099, 2.97], [5.947, 2.784, 3.03], [5.975, 4.095, 0.862], [4.037, -0.083, 4.992], [4.153, 1.247, 6.936], [5.956, 2.744, 6.907], [5.832, 4.243, 5.113], [4.029, 5.779, 0.928], [4.151, 7.084, 3.11], [5.966, 8.549, 3.024], [5.843, 9.74, 0.99], [4.023, 5.732, 5.003], [3.996, 7.245, 6.785], [5.965, 8.551, 6.889], [5.994, 9.898, 4.958]]}}, "second_layer": {"material": "In0.375Al0.625P", "cell": "one special quasirandom structure of 32 atoms", "unstrained_a_by_Vegards_law_A": 5.622, "mean_strain_in_plane_percent": 0.52, "strain_along_growth_axis_percent": -0.56, "mean_tensile_stress_in_plane_GPa": 1.1, "mean_bond_lengths_A": {"Al–P": 2.386, "In–P": 2.533}, "band_gap_eV": {"HSE06": 2.205, "HSE06 with spin–orbit coupling": 2.192}, "HSE06_valleys_above_conduction_edge_eV": {"X": [0.04, 0.04, 0.0], "Δ": [0.16, 0.16, 0.11], "Γ": [0.62], "L": [0.64, 0.64, 0.73, 0.74]}, "splitting_of_top_two_valence_bands_from_its_parents_under_this_strain_eV": 0.046, "small_cells_own_highest_level_above_the_valence_edge_eV": 0.081, "structure_before_relaxing": {"cell_A": [[7.992, 0.0, 0.0], [0.0, 11.302, 0.0], [0.0, 0.0, 7.926]], "symbols": ["In", "P", "In", "P", "Al", "P", "In", "P", "In", "P", "Al", "P", "In", "P", "Al", "P", "Al", "P", "Al", "P", "Al", "P", "Al", "P", "In", "P", "Al", "P", "Al", "P", "Al", "P"], "positions_A": [[0.0, 0.0, 0.991], [0.0, 1.413, 2.972], [1.998, 2.826, 2.972], [1.998, 4.238, 0.991], [0.0, 0.0, 4.954], [0.0, 1.413, 6.935], [1.998, 2.826, 6.935], [1.998, 4.238, 4.954], [0.0, 5.651, 0.991], [0.0, 7.064, 2.972], [1.998, 8.476, 2.972], [1.998, 9.889, 0.991], [0.0, 5.651, 4.954], [0.0, 7.064, 6.935], [1.998, 8.476, 6.935], [1.998, 9.889, 4.954], [3.996, 0.0, 0.991], [3.996, 1.413, 2.972], [5.994, 2.826, 2.972], [5.994, 4.238, 0.991], [3.996, 0.0, 4.954], [3.996, 1.413, 6.935], [5.994, 2.826, 6.935], [5.994, 4.238, 4.954], [3.996, 5.651, 0.991], [3.996, 7.064, 2.972], [5.994, 8.476, 2.972], [5.994, 9.889, 0.991], [3.996, 5.651, 4.954], [3.996, 7.064, 6.935], [5.994, 8.476, 6.935], [5.994, 9.889, 4.954]]}, "structure_after_relaxing": {"cell_A": [[7.992, 0.0, 0.0], [0.0, 11.302, 0.0], [0.0, 0.0, 7.907]], "symbols": ["In", "P", "In", "P", "Al", "P", "In", "P", "In", "P", "Al", "P", "In", "P", "Al", "P", "Al", "P", "Al", "P", "Al", "P", "Al", "P", "In", "P", "Al", "P", "Al", "P", "Al", "P"], "positions_A": [[-0.03, -0.059, 0.988], [-0.098, 1.39, 3.074], [2.032, 2.762, 3.002], [1.993, 4.244, 0.988], [-0.03, -0.047, 4.942], [-0.098, 1.39, 6.81], [2.032, 2.762, 6.882], [2.102, 4.359, 4.942], [-0.046, 5.699, 0.988], [-0.007, 7.274, 2.965], [2.032, 8.529, 2.996], [2.108, 9.832, 0.988], [-0.043, 5.698, 4.942], [-0.007, 7.274, 6.918], [2.032, 8.529, 6.887], [2.0, 9.941, 4.942], [4.027, -0.061, 0.988], [4.097, 1.279, 2.966], [5.961, 2.767, 2.996], [5.989, 4.063, 0.988], [4.028, -0.055, 4.942], [4.097, 1.279, 6.918], [5.961, 2.767, 6.887], [5.877, 4.178, 4.942], [4.035, 5.698, 0.988], [4.011, 7.16, 3.074], [5.966, 8.52, 2.997], [5.882, 9.782, 0.988], [4.028, 5.699, 4.942], [4.011, 7.16, 6.809], [5.966, 8.52, 6.887], [5.995, 9.894, 4.942]]}}, "superlattice_before_relaxing": {"cell_A": [[7.992, 0.0, 0.0], [0.0, 11.302, 0.0], [0.0, 0.0, 31.671]], "symbols": ["Hg", "S", "Hg", "S", "Zn", "S", "Hg", "S", "Hg", "S", "Hg", "S", "Hg", "S", "Zn", "S", "Zn", "S", "Hg", "S", "Zn", "S", "Zn", "S", "Hg", "S", "Zn", "S", "Zn", "S", "Zn", "S", "Hg", "S", "Hg", "S", "Zn", "S", "Hg", "S", "Hg", "S", "Hg", "S", "Hg", "S", "Zn", "S", "Zn", "S", "Hg", "S", "Zn", "S", "Zn", "S", "Hg", "S", "Zn", "S", "Zn", "S", "Zn", "S", "In", "P", "In", "P", "Al", "P", "In", "P", "In", "P", "Al", "P", "In", "P", "Al", "P", "Al", "P", "Al", "P", "Al", "P", "Al", "P", "In", "P", "Al", "P", "Al", "P", "Al", "P", "In", "P", "In", "P", "Al", "P", "In", "P", "In", "P", "Al", "P", "In", "P", "Al", "P", "Al", "P", "Al", "P", "Al", "P", "Al", "P", "In", "P", "Al", "P", "Al", "P", "Al", "P"], "positions_A": [[7.926, 11.21, 0.938], [0.0, 1.258, 3.098], [2.069, 2.736, 3.033], [1.998, 4.246, 0.994], [7.948, 11.228, 4.989], [7.859, 1.406, 6.791], [2.065, 2.69, 6.907], [2.131, 4.392, 4.973], [7.931, 5.724, 0.926], [7.867, 7.232, 2.975], [2.057, 8.549, 3.03], [2.126, 9.893, 0.857], [7.933, 5.67, 4.998], [0.001, 7.379, 6.92], [2.03, 8.554, 6.89], [1.997, 10.046, 5.099], [4.034, 11.213, 0.948], [4.012, 1.099, 2.97], [5.947, 2.784, 3.03], [5.975, 4.095, 0.862], [4.037, 11.219, 4.992], [4.153, 1.247, 6.936], [5.956, 2.744, 6.907], [5.832, 4.243, 5.113], [4.029, 5.779, 0.928], [4.151, 7.084, 3.11], [5.966, 8.549, 3.024], [5.843, 9.74, 0.99], [4.023, 5.732, 5.003], [3.996, 7.245, 6.785], [5.965, 8.551, 6.889], [5.994, 9.898, 4.958], [7.926, 11.21, 8.867], [0.0, 1.258, 11.027], [2.069, 2.736, 10.962], [1.998, 4.246, 8.923], [7.948, 11.228, 12.918], [7.859, 1.406, 14.72], [2.065, 2.69, 14.836], [2.131, 4.392, 12.902], [7.931, 5.724, 8.855], [7.867, 7.232, 10.904], [2.057, 8.549, 10.959], [2.126, 9.893, 8.786], [7.933, 5.67, 12.927], [0.001, 7.379, 14.849], [2.03, 8.554, 14.819], [1.997, 10.046, 13.028], [4.034, 11.213, 8.877], [4.012, 1.099, 10.899], [5.947, 2.784, 10.959], [5.975, 4.095, 8.79], [4.037, 11.219, 12.921], [4.153, 1.247, 14.865], [5.956, 2.744, 14.836], [5.832, 4.243, 13.042], [4.029, 5.779, 8.857], [4.151, 7.084, 11.039], [5.966, 8.549, 10.953], [5.843, 9.74, 8.919], [4.023, 5.732, 12.932], [3.996, 7.245, 14.714], [5.965, 8.551, 14.818], [5.994, 9.898, 12.887], [7.962, 11.243, 16.846], [7.893, 1.39, 18.932], [2.032, 2.762, 18.86], [1.993, 4.244, 16.846], [7.961, 11.255, 20.8], [7.893, 1.39, 22.668], [2.032, 2.762, 22.74], [2.102, 4.359, 20.8], [7.945, 5.699, 16.846], [7.984, 7.274, 18.823], [2.032, 8.529, 18.854], [2.108, 9.832, 16.846], [7.949, 5.698, 20.8], [7.984, 7.274, 22.776], [2.032, 8.529, 22.745], [2.0, 9.941, 20.8], [4.027, 11.241, 16.846], [4.097, 1.279, 18.824], [5.961, 2.767, 18.854], [5.989, 4.063, 16.846], [4.028, 11.247, 20.8], [4.097, 1.279, 22.775], [5.961, 2.767, 22.745], [5.877, 4.178, 20.8], [4.035, 5.698, 16.846], [4.011, 7.16, 18.932], [5.966, 8.52, 18.855], [5.882, 9.782, 16.846], [4.028, 5.699, 20.8], [4.011, 7.16, 22.667], [5.966, 8.52, 22.744], [5.995, 9.894, 20.8], [7.962, 11.243, 24.753], [7.893, 1.39, 26.838], [2.032, 2.762, 26.766], [1.993, 4.244, 24.753], [7.961, 11.255, 28.706], [7.893, 1.39, 30.574], [2.032, 2.762, 30.646], [2.102, 4.359, 28.706], [7.945, 5.699, 24.753], [7.984, 7.274, 26.73], [2.032, 8.529, 26.761], [2.108, 9.832, 24.753], [7.949, 5.698, 28.706], [7.984, 7.274, 30.683], [2.032, 8.529, 30.652], [2.0, 9.941, 28.706], [4.027, 11.241, 24.753], [4.097, 1.279, 26.73], [5.961, 2.767, 26.76], [5.989, 4.063, 24.753], [4.028, 11.247, 28.706], [4.097, 1.279, 30.682], [5.961, 2.767, 30.652], [5.877, 4.178, 28.706], [4.035, 5.698, 24.753], [4.011, 7.16, 26.838], [5.966, 8.52, 26.761], [5.882, 9.782, 24.753], [4.028, 5.699, 28.706], [4.011, 7.16, 30.574], [5.966, 8.52, 30.651], [5.995, 9.894, 28.706]]}, "superlattice_after_relaxing": {"cell_A": [[7.992, 0.0, 0.0], [0.0, 11.302, 0.0], [0.0, 0.0, 31.671]], "symbols": ["Hg", "S", "Hg", "S", "Zn", "S", "Hg", "S", "Hg", "S", "Hg", "S", "Hg", "S", "Zn", "S", "Zn", "S", "Hg", "S", "Zn", "S", "Zn", "S", "Hg", "S", "Zn", "S", "Zn", "S", "Zn", "S", "Hg", "S", "Hg", "S", "Zn", "S", "Hg", "S", "Hg", "S", "Hg", "S", "Hg", "S", "Zn", "S", "Zn", "S", "Hg", "S", "Zn", "S", "Zn", "S", "Hg", "S", "Zn", "S", "Zn", "S", "Zn", "S", "In", "P", "In", "P", "Al", "P", "In", "P", "In", "P", "Al", "P", "In", "P", "Al", "P", "Al", "P", "Al", "P", "Al", "P", "Al", "P", "In", "P", "Al", "P", "Al", "P", "Al", "P", "In", "P", "In", "P", "Al", "P", "In", "P", "In", "P", "Al", "P", "In", "P", "Al", "P", "Al", "P", "Al", "P", "Al", "P", "Al", "P", "In", "P", "Al", "P", "Al", "P", "Al", "P"], "positions_A": [[7.914, 11.383, 0.767], [-0.003, 1.104, 3.114], [2.06, 2.583, 3.08], [1.996, 4.182, 1.089], [7.947, 11.084, 5.01], [7.854, 1.269, 6.806], [2.058, 2.564, 6.921], [2.13, 4.266, 4.988], [7.972, 5.771, 0.738], [7.847, 7.084, 2.976], [2.028, 8.377, 3.022], [2.104, 9.833, 0.837], [7.932, 5.543, 5.001], [0.0, 7.249, 6.931], [2.032, 8.43, 6.901], [1.996, 9.901, 5.088], [4.028, 11.205, 0.878], [4.011, 0.969, 2.981], [5.957, 2.642, 2.999], [5.975, 4.057, 0.851], [4.032, 11.084, 5.003], [4.146, 1.114, 6.949], [5.95, 2.618, 6.907], [5.83, 4.105, 5.094], [3.981, 5.845, 0.772], [4.146, 6.956, 3.105], [5.962, 8.412, 3.036], [5.87, 9.706, 1.008], [4.027, 5.607, 5.002], [3.997, 7.108, 6.801], [5.961, 8.42, 6.9], [5.988, 9.765, 4.966], [7.929, 11.089, 8.897], [-0.001, 1.135, 11.06], [2.077, 2.597, 10.955], [1.985, 4.122, 8.93], [7.95, 11.118, 12.957], [7.863, 1.323, 14.755], [2.018, 2.782, 14.989], [2.145, 4.275, 12.862], [7.919, 5.608, 8.872], [7.86, 7.114, 10.928], [2.047, 8.433, 11.002], [2.124, 9.76, 8.808], [7.951, 5.54, 12.935], [-0.004, 7.269, 14.87], [2.035, 8.534, 14.983], [1.993, 9.917, 13.087], [4.032, 11.08, 8.898], [4.017, 0.969, 10.924], [5.949, 2.671, 10.984], [5.966, 3.967, 8.802], [4.028, 11.091, 12.948], [4.114, 1.2, 14.882], [5.964, 2.731, 14.968], [5.834, 4.127, 13.076], [4.013, 5.655, 8.889], [4.15, 6.975, 11.069], [5.962, 8.438, 10.964], [5.846, 9.616, 8.928], [4.027, 5.625, 12.963], [4.005, 7.141, 14.773], [5.963, 8.529, 14.892], [5.993, 9.788, 12.898], [7.961, 11.251, 16.891], [7.896, 1.496, 18.906], [2.04, 2.862, 18.859], [1.991, 4.353, 16.846], [7.965, 11.363, 20.78], [7.896, 1.499, 22.645], [2.036, 2.865, 22.749], [2.106, 4.46, 20.804], [7.922, 5.756, 16.883], [7.987, 7.383, 18.809], [2.037, 8.639, 18.867], [2.119, 9.91, 16.88], [7.952, 5.798, 20.785], [7.988, 7.383, 22.754], [2.035, 8.638, 22.737], [2.002, 10.049, 20.805], [4.037, 11.285, 16.85], [4.105, 1.38, 18.796], [5.962, 2.874, 18.867], [5.994, 4.126, 16.86], [4.03, 11.353, 20.779], [4.101, 1.382, 22.757], [5.962, 2.87, 22.74], [5.879, 4.283, 20.808], [4.058, 5.741, 16.893], [4.014, 7.264, 18.925], [5.967, 8.631, 18.851], [5.877, 9.838, 16.833], [4.031, 5.802, 20.792], [4.014, 7.272, 22.649], [5.97, 8.631, 22.74], [5.998, 10.002, 20.797], [7.966, 11.349, 24.724], [7.895, 1.502, 26.801], [2.036, 2.876, 26.791], [1.997, 4.349, 24.765], [7.964, 11.359, 28.657], [7.901, 1.53, 30.483], [2.078, 2.823, 30.668], [2.104, 4.467, 28.753], [7.948, 5.803, 24.726], [7.988, 7.381, 26.698], [2.034, 8.636, 26.732], [2.112, 9.942, 24.735], [7.944, 5.799, 28.669], [7.992, 7.411, 30.611], [2.034, 8.635, 30.577], [2.006, 10.062, 28.659], [4.031, 11.349, 24.735], [4.1, 1.39, 26.707], [5.962, 2.874, 26.739], [5.991, 4.172, 24.738], [4.034, 11.368, 28.685], [4.116, 1.338, 30.681], [5.939, 2.837, 30.604], [5.873, 4.284, 28.682], [4.038, 5.805, 24.724], [4.012, 7.268, 26.803], [5.97, 8.627, 26.761], [5.885, 9.89, 24.751], [4.03, 5.805, 28.661], [4.011, 7.298, 30.486], [5.971, 8.619, 30.66], [5.996, 10.003, 28.714]]}, "run_times": ["r²SCAN+rVV10 relaxation of a strained layer in VASP, 2 runs (32 atoms): 909 to 2,337 s each on 16 vCPUs (AMD EPYC).", "r²SCAN and HSE06 levels of a strained layer in VASP, 2 runs (32 atoms): 498 to 1,295 s each on 16 vCPUs (AMD EPYC).", "r²SCAN levels of a strained layer, without and with spin–orbit coupling, in VASP, 2 runs (32 atoms): 327 to 445 s each on 16 vCPUs (AMD EPYC).", "r²SCAN relaxation of the superlattice in VASP (128 atoms): 3,979 s on 60 vCPUs (Intel Xeon)."]}